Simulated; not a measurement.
{"formula": "ZrGeTeSe3", "space_group": "Cmc2_1", "property": "spin–orbit splittings at the band edges", "method": {"name": "r²SCAN with spin–orbit coupling", "program": "dft", "known_error": "In our tests on 11 semiconductors with no atom heavier than tellurium, r²SCAN's split-off energies were typically 5% under the measured ones (in Carrier and Wei, arXiv:cond-mat/0403409), while its gaps are usually too narrow, and its spin splittings have had only one test against measurement (Sakano et al., arXiv:1205.3005)."}, "notes": ["The bands, and so the gap, were made self-consistent with spin–orbit coupling, with no atom moved.", "Coordinates of k are in the reciprocal axes of the conventional cell.", "The remaining notes are on the crystal's structure and ground state.", "Without spin–orbit coupling, a narrow gap in r²SCAN+rVV10 of a compound of Sb, Te, Hg or Tl can be too wide as well as too narrow."], "structure": {"cell": {"a": 3.809, "b": 15.525, "c": 10.478}, "sites": [["Zr", "4a", 0, 0.1543, 0], ["Ge", "4a", 0, 0.2779, 0.2011], ["Te", "4a", 0, 0.4029, 0.6996], ["Se", "4a", 0, 0.1207, 0.7329], ["Se", "4a", 0, 0.2275, 0.4256], ["Se", "4a", 0, 0.4737, 0.4807]], "relaxed_in": "r²SCAN+rVV10", "starting_structure": "a calculated one from the Open Quantum Materials Database"}, "values": {"r²SCAN_gap_without_the_coupling_eV": 0.58, "r²SCAN_gap_with_the_coupling_eV": 0.55, "valence_top_at": "near k = (0.03, 1, 0)", "conduction_bottom_at": "near k = (0, 0, 0.46)", "valence_spin_splitting_meV": 20, "valence_spin_splitting_coefficient_α_eV_Å": 0.23, "conduction_spin_splitting_meV": 0}, "ground_state": {"method": "r²SCAN+rVV10", "program": "dft", "energy_above_hull_meV_per_atom": 15, "magnetic_order": "none"}, "notes_on_the_results": {"notes": ["Without the coupling, neither edge is a threefold level that lies clear of the other bands, so no split-off energy is given.", "Spins at the valence edge: the band's two branches lie 20 meV apart. The edge lies 0.046 Å⁻¹ from the zone-boundary point k = (0, 1, 0), where time reversal makes them meet, and 6.8 meV higher than the band there. Near that point they part by 2αk, with a linear coefficient α of 0.23 eV Å along [1 0 0], 0.12 along [0 1 0], and next to nothing at right angles to both. The spins turn the opposite way to k as k goes round the point, in Dresselhaus's pattern. Their component along any one axis makes up at most 78% of their squared length, with each direction of k weighted by its splitting squared. Rashba's pattern makes up 9% of the spins' squared length, with the same weights.", "Spins at the conduction edge: the band's two branches lie within 1 meV of each other. The edge lies 0.025 Å⁻¹ from the zone-boundary point k = (0, 0, 0.5), where time reversal makes them meet, and 5.3 meV lower than the band there. That is more than the splitting, so the edge has been moved by something else, and no linear coefficient describes it."]}, "run_times": {"this_property": ["r²SCAN single point, 2 runs (12 atoms): 15 s (48 k-points) and 26 s (120 k-points) on 4 vCPUs (AMD EPYC).", "r²SCAN single point with band energies (12 atoms, 80 k-points, bands at 100 k-points): 24 s on 16 vCPUs (AMD EPYC).", "r²SCAN single point with band energies, 2 runs (12 atoms, 80 k-points): 22 s (bands at 8 k-points) and 22 s (bands at 7 k-points) on 4 vCPUs (AMD EPYC).", "r²SCAN+SOC single point with band energies (12 atoms, 81 k-points, with a search for the band edges over many further k-points): 97 s on 16 vCPUs (AMD EPYC).", "Together these used 38 vCPU-minutes."]}}